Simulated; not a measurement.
{"formula": "Cd4ZnS5", "space_group": "R3m", "property": "surface energy and band edges", "of": {"face": "(1 1 -2 6)", "terminations": ["S, with Zn at 0.15 Å, S at 0.70 Å, Cd at 0.92 Å and S at 1.51 Å beneath it as cut", "Cd, with S at 0.22 Å, Cd at 0.82 Å, S at 1.03 Å and Cd at 1.63 Å beneath it as cut"]}, "method": {"name": "r²SCAN on a slab", "program": "dft"}, "notes": ["The cut isn't flat, but goes round some atoms.", "The cut breaks 8.2 Cd–S (2.52 to 2.54 Å) and 1.6 Zn–S (2.44 Å) bonds per nm², for the two new faces together.", "The slab's two sides differ, so its energy and stress are their means, and any pair of numbers is in the order of the terminations.", "The slab is bare and stoichiometric. A learned potential (PET-OMat) chose its cut.", "The remaining notes are on the crystal's structure and ground state.", "The gap in r²SCAN is typically 20 to 30% too narrow, by our tests."], "caution": "Some of these results are doubtful; see the notes after them.", "values": {"mean_surface_energy_J_per_m2": null, "ionisation_energy_eV": null, "electron_affinity_eV": null}, "structure": {"cell": {"a": 4.078, "c": 50.371}, "sites": [["Cd", "3a", 0, 0, 0], ["Cd", "3a", 0, 0, 0.1963], ["Cd", "3a", 0, 0, 0.4019], ["Cd", "3a", 0, 0, 0.5981], ["Zn", "3a", 0, 0, 0.7988], ["S", "3a", 0, 0, 0.0503], ["S", "3a", 0, 0, 0.2465], ["S", "3a", 0, 0, 0.4524], ["S", "3a", 0, 0, 0.6484], ["S", "3a", 0, 0, 0.8449]], "relaxed_in": "r²SCAN", "starting_structure": "a calculated one from the Alexandria database", "slab": {"atoms": 90, "thickness_A": 17.8, "surface_cell": {"a": 7.06, "b": 17.44, "gamma": 82.2}}}, "ground_state": {"method": "r²SCAN", "program": "dft", "energy_above_hull_meV_per_atom": 24, "magnetic_order": "none"}, "notes_on_the_results": {"notes": ["As cut, the slab has an electric field inside, from a polar cut or from charge that passes between its sides, and it wasn't relaxed. Another termination of this face needn't have one. Such a field tilts a slab's levels, and makes its energy depend on its thickness. So its figures are unreliable, and none is given as a value."], "on_the_method": {"known_error": "None applies, since it gives no value."}}, "run_times": {"this_property": ["The learned potential PET-OMat, first guess at the structure, which DFT may not use (10 atoms): 10 s on 4 vCPUs (AMD EPYC).", "The learned potential PET-OMat, screening and relaxations of candidate slabs, 5 runs (at most 128 atoms): from 48 s (1 face) to 3.5 min (14 faces) on 16 vCPUs, summing to 9.1 min.", "r²SCAN relaxation in a fixed cell (50 atoms, 3 k-points, cell with vacuum, 4 steps): 28 s on 16 vCPUs (AMD EPYC).", "r²SCAN relaxation in a fixed cell (80 atoms, 3 k-points, cell with vacuum, 4 steps): 5 s on one H100 GPU.", "r²SCAN single point, 14 runs: from 25 s (50 atoms, 6 k-points, cell with vacuum) to 9.1 min (90 atoms, 32 k-points, cell with vacuum) on 16 vCPUs (AMD EPYC), summing to 42 min.", "r²SCAN single point, 7 runs: from 9 s (10 atoms, 60 k-points) to 4.8 min (80 atoms, 6 k-points, cell with vacuum) on 4 vCPUs, summing to 7.2 min.", "r²SCAN single point, 3 runs (cell with vacuum): from 4 s (80 atoms, 5 k-points) to 13 s (90 atoms, 32 k-points) on one H100 GPU, summing to 23 s.", "r²SCAN single point with band energies (80 atoms, 6 k-points, bands at 17 k-points, cell with vacuum): 8 s on one H100 GPU.", "r²SCAN single point with band energies, 2 runs (10 atoms, bands at 1 k-point): 3 s (25 k-points) and 10 s (49 k-points) on 4 vCPUs (AMD EPYC).", "HSE06 single point (10 atoms, 49 k-points): 13 s on 16 vCPUs (AMD EPYC).", "HSE06 single point (50 atoms, 2 k-points, cell with vacuum): 16 min on 16 vCPUs (AMD EPYC).", "Together these used 19 vCPU-hours and 36 s of an H100.", "These runs were for 8 cuts of its faces together."]}}